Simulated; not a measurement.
{"formula": "Ba3Eu2MoO9", "space_group": "C2/m", "property": "relaxed structure and formation energy", "method": {"name": "r²SCAN", "program": "dft", "known_error": "On oxides and halides in our tests, it missed measured formation enthalpies by 0.07 eV per atom and volumes by 1% on average. Its competing phases and elements may have used any of our builds. Put on one zero, their energies agreed within 0.13 meV per atom in nine of ten, but about one magnetic run in fifty ended in another state."}, "notes": ["A learned potential took the relaxation's first steps, and DFT finished it. No distortion of lower symmetry was looked for, except any that an order of spins or orbitals brings, so the crystal may be unstable against one.", "The hull is built from a list of measured and predicted phases of these elements, in the same method. Most of those were relaxed by a learned potential and then loosely by DFT, which in a few left the potential's cell as it was.", "In our tests the cohesive energies of 22 transition metals missed by 0.4 eV per atom on average, and a compound carries its elements' errors in proportion.", "A label such as Ba1 counts that element's sites, in the structure's order.", "The formation energy is relative to bcc Ba, distorted bcc Eu (antiferromagnetic in r²SCAN), bcc Mo and O₂ molecules.", "r²SCAN puts Eu's filled 4f levels too high, which narrows the gap of a compound of divalent Eu or closes it, and its volume can be 5% too small. It also binds trivalent Eu too weakly, by about 0.6 eV for each Eu atom beyond its usual error, in our test against measurement.", "Beside the open 4f shell of trivalent Ce, Eu or Yb, the gap in r²SCAN usually opens at the 4f levels, and was 4 to 8 times too narrow in our tests on five oxides.", "r²SCAN can choose the wrong magnetic order, or give one to a crystal that really has none."], "caution": "Some of these results are doubtful; see the notes after them.", "values": {"formation_energy_eV_per_atom": -2.901, "energy_above_hull_meV_per_atom": 31, "cohesive_energy_eV_per_atom": 5.68, "band_gap_eV": 0.09, "gap_is_direct": true, "least_direct_gap_eV": 0.09, "density_g_per_cm3": 6.62, "volume_Å3_per_atom": 15.97, "magnetic_order": "ferromagnetic", "kind_of_order_is_decided_in_this_method": false, "net_moment_μB_per_formula_unit": 12.0, "dimensions_of_bonding": 3, "is_polar": false, "nearest_neighbours_Å": {"Mo–O": 1.91, "Eu–O": 2.19, "Ba–O": 2.77}, "neighbours": {"Ba1 and Ba2": "12 O at 2.77 to 3.49 Å [distorted BaO₁₂ cuboctahedron]", "Eu": "6 O at 2.19 to 2.40 Å [EuO₆ octahedron, angles 86 to 95°]", "Mo": "6 O (2 at 1.91 and 4 at 1.94 Å) [MoO₆ octahedron]", "O1 and O2": "2 Eu at 2.19 to 2.22 Å (180° apart) and 4 Ba at 2.93 to 3.05 Å", "O3": "1 Mo at 1.91 Å, 1 Eu at 2.40 Å and 4 Ba (1 at 2.77, 2 at 3.05 and 1 at 3.49 Å)", "O4": "1 Mo at 1.94 Å, 1 Eu at 2.35 Å and 4 Ba at 2.96 to 3.24 Å"}, "shortest_distances_of_other_pairs_Å": {"Ba–Eu": 3.65, "Ba–Mo": 3.74}, "lowest_mixture_of_other_formulas": [{"formula": "Ba2MoO5", "space_group": "Pna2_1", "share_of_atoms": 0.533, "formation_energy_eV_per_atom": -2.823, "structure_is_by_analogy": true}, {"formula": "BaEu2O4", "space_group": "Pnma", "share_of_atoms": 0.467, "formation_energy_eV_per_atom": -3.057, "structure_is_from": "the Materials Project"}], "energy_above_that_mixture_meV_per_atom": 31}, "structure": {"cell": {"a": 10.593, "b": 6.053, "c": 7.473, "beta": 90.05}, "sites": [["Ba", "2a", 0, 0, 0], ["Ba", "4i", 0.3354, 0, 0.314], ["Eu", "4i", 0.331, 0, 0.823], ["Mo", "2c", 0, 0, 0.5], ["O", "2b", 0, 0.5, 0], ["O", "4e", 0.25, 0.25, 0], ["O", "4i", 0.129, 0, 0.6784], ["O", "8j", 0.0914, 0.2268, 0.3714]], "relaxed_in": "r²SCAN", "before_relaxation": {"source": "a guess, made by putting other elements into another crystal's structure, and relaxing or resizing it with learned potentials", "space_group": "P-3m1", "cell": {"a": 6.096, "c": 7.447}, "sites": [["Ba", "1a", 0, 0, 0], ["Ba", "2d", "1/3", "2/3", 0.3148], ["Eu", "2d", "1/3", "2/3", 0.8241], ["Mo", "1b", 0, 0, 0.5], ["O", "3e", 0.5, 0, 0], ["O", "6i", 0.1491, 0.8509, 0.6482]]}}, "notes_on_the_results": {"notes": ["The crystal's relaxation began in space group P-3m1 with 15 atoms in the primitive cell, and didn't keep that symmetry.", "Through its 12 O, Ba1 shares faces with 6 Ba, 6 Eu and 2 Mo, and corners with 12 Ba. Through its 12 O, Ba2 shares faces with 6 Ba, 5 Eu and 3 Mo, and corners with 12 Ba. Through its 6 O, Eu shares faces with 8 Ba, and corners with 3 Eu (Eu–O–Eu 180°) and 3 Mo. Through its 6 O, Mo shares faces with 8 Ba, and corners with 6 Eu.", "Another structure of this formula, one built by analogy with a form of Ba₃Er₂MoO₉, in space group C2/c, lies 19 meV per atom below the crystal. That structure has a formation energy of −2.920 eV per atom and 15.9 Å³ per atom, and is listed with 30 atoms in its primitive cell. On its own mesh of k-points, that structure's gap is 0.4 eV in r²SCAN (a full calculation may find another magnetic order, and a gap that differs by about 1 eV).", "Its Eu has a moment of about 6 μB, which marks it as trivalent, or nearly so. The real trivalent ion has no moment in its ground state, since its orbital moment, which is left out here, cancels its spin. r²SCAN also puts its one empty majority-spin 4f level at or just above the Fermi level, which closes any real gap or makes it far too narrow.", "The magnetic order is undecided, since the lowest states are too close to rank with confidence.", "The band gap is direct, at Γ. Both edges of the gap belong to the majority spin."]}, "run_times": {"relaxation_and_ground_state": ["The learned potential PET-OMat, first guess at the structure, which DFT may not use (15 atoms): 7 s on 4 vCPUs (Intel Xeon).", "r²SCAN single point, 3 runs (15 atoms, spin-polarised): from 29 s (36 k-points) to 2.5 min (144 k-points, light settings) on 4 vCPUs (Intel Xeon), summing to 3.7 min.", "r²SCAN single point, 6 runs (spin-polarised): from 22 s (15 atoms, 144 k-points) to 50 s (30 atoms, 72 k-points, light settings) on 16 vCPUs, summing to 3.9 min.", "r²SCAN relaxation, 3 runs (spin-polarised): from 10 s (15 atoms, 144 k-points, 6 steps) to 26 s (30 atoms, 45 k-points, 8 steps) on 16 vCPUs (AMD EPYC), summing to 56 s.", "r²SCAN single point (15 atoms, 144 k-points, spin-polarised, light settings): 34 s on 4 vCPUs (Intel Xeon).", "r²SCAN single point, 14 runs (spin-polarised): from 11 s to 51 s (both of those: 30 atoms, 72 k-points, light settings) on 16 vCPUs, summing to 4.9 min.", "r²SCAN relaxation (15 atoms, 360 k-points, spin-polarised, 8 steps): 3.9 min on 16 vCPUs (AMD EPYC).", "r²SCAN single point with band energies, 2 runs (15 atoms, 384 k-points, spin-polarised): 16 s (bands at 5 k-points) and 84 s (bands at 268 k-points) on 16 vCPUs.", "Together these used 4.4 vCPU-hours."]}}